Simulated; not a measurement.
{"conductor": "Ru (hcp)", "boundary": "(10-12)[1-210] symmetric tilt boundary", "disorientation_deg": 85, "guest": "Ag", "series": ["The resistance that guests add to the (10-12)[1-210] symmetric tilt boundary of Ru (hcp)", "The resistance that Ag adds to conductors' grain boundaries"], "method": "Landauer transmission at zero bias between two semi-infinite perfect crystals, from plane-wave PAW DFT in our DFT code, in r²SCAN, PBEsol and LAK (the meta-GGA of Lebeda, Aschebrock and Kümmel), all on one structure. The junction's potential comes from a slab of 62 atoms, with about 15 Å or more of each crystal, k-points that span 38 Å or more, a Gaussian smearing of 0.1 eV and no search for lower electronic states. Each crystal's potential comes from a bulk run of its own. The plane waves fade out smoothly around 450 eV in r²SCAN, 360 eV in PBEsol and 570 eV in LAK. The conductance per area, G, is averaged over the electrons' energies at 300 K, with the atoms at rest, and is summed over 1,220 inequivalent k-points in r²SCAN, which the program refined. With G₁ and G₂ the perfect crystals' ballistic conductances, the specific resistance is 1/G − (1/G₁ + 1/G₂)/2, a formula that takes the arriving electrons' directions to be randomised. 1 fΩ m² is 10⁻¹⁵ Ω m². Those sizes and methods are of the cell with 5.84 guests per nm². The clean boundary has the same cutoffs, in its own repeat.", "structure_found_by": "The clean boundary is flat, ordered and at 0 K. 2,447 trials on interatomic potentials, ranked by the learned potential PET-MAD, proposed its forms. r²SCAN relaxed the best in a periodic bicrystal, whose boundaries are about 13 Å apart, and this is the lowest that ended soundly, or the simplest that ties with it. It was then set between two perfect crystals at r²SCAN's lattice, which were held at the offset of that bicrystal's grains, and r²SCAN relaxed the 19 Å between them again, in a slab with about 7 Å or more of each. At 1.46 guests per nm², a learned potential proposed the guest's sites, r²SCAN relaxed 6 of them, and the lowest sound one was taken. Each denser cell starts from that site in a smaller repeat, with no new search, so it needn't be the lowest form at its coverage, and whether it would form wasn't calculated. Every cell was relaxed as a bicrystal with guests at one of its two boundaries, whose grains could part and slide, and then between perfect crystals as the clean one was. The guests are an ordered array, and not a random one. The dilute guest had no moment over 0.1 μB, so no cell has spin.", "tests": "On 15 ordered grain boundaries in 11 conductors, 25 Å of each crystal in the slab changed the resistance by at most 0.5%. Relaxing a region about 10 Å thicker around each of those boundaries changed its resistance by at most 2%. As a second code, SIESTA with TBtrans repeated 200 of our smaller ordered boundaries in PBEsol, on the same structures and by the same formula. Of those, 95 had a guest, and 183 were drawn at random. It gave no result on 2 more. Our DFT code's whole resistance differed from SIESTA's by a median 1.3%, and by at most 20%. In seven null tests, in which the guest was the host's own atom in a shaken supercell, the resistance came within 1.5% of the clean boundary's, and our margin for a real change is twice that. Without the refined run, what the guests add in the main method moved by a median 0.2% of the clean boundary's resistance, and by at most 3%, in 51 cells of 19 cases. A null test at copper's coherent twin was then 3.6% off, so without that run the margin is 7% at a boundary that reflects under a tenth.", "lab_check": "We found no usable measurement of what a known amount of an impurity adds to a boundary's resistance. On elemental metals' clean boundaries this method missed its lab check, as in earlier studies, since real polycrystals resisted up to several times as much.", "the_dilute_site": {"about": "In r²SCAN, PBEsol and RPBE, on r²SCAN's structures, scaled to each method's lattice, at a fixed length and at 0 K. A negative energy favours the boundary over the guest's lowest site in the bulk. In 20 tests, twice the area moved such an energy by about 0.04 eV on average (3 to 6% of the mean size), and by 0.2 eV at most. The lab check above isn't of these energies.", "sort": "in place of Ru", "distance_from_the_boundary's_plane_A": 0.0}, "by_coverage": [{"guests_per_nm2": 1.46, "guests'_spacing_along_their_rows_and_between_those_A": [8.3, 8.2], "doubts": ["Some of these results are doubtful; see the notes after them."], "results": {"r²SCAN": {"specific_resistance_fOhm_m2": 0.551, "conductance_per_fOhm_m2": 0.8895, "perfect_crystal's_ballistic_conductance_per_fOhm_m2": 1.74, "percent_of_channels_reflected": 49.0, "program's_estimate_of_the_k_sum's_error_in_the_conductance_percent": 0.8}, "PBEsol": {"specific_resistance_fOhm_m2": 0.551, "conductance_per_fOhm_m2": 0.8864, "perfect_crystal's_ballistic_conductance_per_fOhm_m2": 1.73, "percent_of_channels_reflected": 48.9, "program's_estimate_of_the_k_sum's_error_in_the_conductance_percent": 0.9}, "LAK": {"specific_resistance_fOhm_m2": 0.555, "conductance_per_fOhm_m2": 0.8876, "perfect_crystal's_ballistic_conductance_per_fOhm_m2": 1.75, "percent_of_channels_reflected": 49.2, "program's_estimate_of_the_k_sum's_error_in_the_conductance_percent": 0.9}}, "clean_boundary's_specific_resistance_fOhm_m2": {"r²SCAN": 0.544, "PBEsol": 0.544, "LAK": 0.55}, "added_resistance_fOhm_m2": {"r²SCAN": 0.006, "PBEsol": 0.007, "LAK": 0.005}, "added_as_percent_of_the_clean": {"r²SCAN": 1, "PBEsol": 1, "LAK": 1}, "agreement": "The change is within our margin of 3% in every method.", "in_r²SCAN": {"guest's_neighbours_within_1.25_times_its_shortest_bonds_A": {"Ru": [2.61, 2.74, 2.74, 2.78, 2.78, 2.78, 2.78, 2.94, 2.94, 2.94, 2.94, 2.99, 2.99]}, "widening_over_the_clean_boundary_A": 0.04, "grains'_slide_from_the_start_A": 0.0, "largest_change_in_a_distance_under_3.5_A_from_the_start_A": 0.01, "guest's_Bader_charge_e": -0.07}, "notes_on_the_results": {"doubts": ["In r²SCAN and PBEsol and LAK this cell or the clean one lacks the second, refined self-consistent run, so their difference is less sure.", "In the transmission's longer slab r²SCAN leaves a force of 0.13 eV/Å on a relaxed atom."]}}, {"guests_per_nm2": 2.92, "guests'_spacing_along_their_rows_and_between_those_A": [5.4, 6.3], "doubts": ["Some of these results are doubtful; see the notes after them."], "results": {"r²SCAN": {"specific_resistance_fOhm_m2": 0.59, "conductance_per_fOhm_m2": 0.8586, "perfect_crystal's_ballistic_conductance_per_fOhm_m2": 1.74, "percent_of_channels_reflected": 50.6, "program's_estimate_of_the_k_sum's_error_in_the_conductance_percent": 0.9}, "PBEsol": {"specific_resistance_fOhm_m2": 0.589, "conductance_per_fOhm_m2": 0.8568, "perfect_crystal's_ballistic_conductance_per_fOhm_m2": 1.73, "percent_of_channels_reflected": 50.5, "program's_estimate_of_the_k_sum's_error_in_the_conductance_percent": 0.9}, "LAK": {"specific_resistance_fOhm_m2": 0.595, "conductance_per_fOhm_m2": 0.8557, "perfect_crystal's_ballistic_conductance_per_fOhm_m2": 1.74, "percent_of_channels_reflected": 50.9, "program's_estimate_of_the_k_sum's_error_in_the_conductance_percent": 0.9}}, "clean_boundary's_specific_resistance_fOhm_m2": {"r²SCAN": 0.544, "PBEsol": 0.544, "LAK": 0.55}, "added_resistance_fOhm_m2": {"r²SCAN": 0.045, "PBEsol": 0.045, "LAK": 0.045}, "added_as_percent_of_the_clean": {"r²SCAN": 8, "PBEsol": 8, "LAK": 8}, "agreement": "All 3 methods with a value have it raise the resistance, by 8%.", "in_r²SCAN": {"guest's_neighbours_within_1.25_times_its_shortest_bonds_A": {"Ru": [2.6, 2.7, 2.7, 2.77, 2.77, 2.77, 2.77, 2.96, 2.96, 2.96, 2.96, 3.01, 3.01]}, "widening_over_the_clean_boundary_A": 0.09, "grains'_slide_from_the_start_A": 0.0, "largest_change_in_a_distance_under_3.5_A_from_the_start_A": 0.07, "guest's_Bader_charge_e": -0.06}, "notes_on_the_results": {"doubts": ["In r²SCAN and PBEsol and LAK this cell or the clean one lacks the second, refined self-consistent run, so their difference is less sure.", "In the transmission's longer slab r²SCAN leaves a force of 0.12 eV/Å on a relaxed atom."]}}, {"guests_per_nm2": 5.84, "guests'_spacing_along_their_rows_and_between_those_A": [2.7, 6.3], "doubts": ["Some of these results are doubtful; see the notes after them."], "results": {"r²SCAN": {"specific_resistance_fOhm_m2": 0.863, "conductance_per_fOhm_m2": 0.6959, "perfect_crystal's_ballistic_conductance_per_fOhm_m2": 1.74, "percent_of_channels_reflected": 60.0, "program's_estimate_of_the_k_sum's_error_in_the_conductance_percent": 0.7}, "PBEsol": {"specific_resistance_fOhm_m2": 0.86, "conductance_per_fOhm_m2": 0.6958, "perfect_crystal's_ballistic_conductance_per_fOhm_m2": 1.73, "percent_of_channels_reflected": 59.8, "program's_estimate_of_the_k_sum's_error_in_the_conductance_percent": 0.8}, "LAK": {"specific_resistance_fOhm_m2": 0.875, "conductance_per_fOhm_m2": 0.6908, "perfect_crystal's_ballistic_conductance_per_fOhm_m2": 1.75, "percent_of_channels_reflected": 60.5, "program's_estimate_of_the_k_sum's_error_in_the_conductance_percent": 0.7}}, "clean_boundary's_specific_resistance_fOhm_m2": {"r²SCAN": 0.544, "PBEsol": 0.544, "LAK": 0.55}, "added_resistance_fOhm_m2": {"r²SCAN": 0.318, "PBEsol": 0.316, "LAK": 0.325}, "added_as_percent_of_the_clean": {"r²SCAN": 59, "PBEsol": 58, "LAK": 59}, "agreement": "All 3 methods with a value have it raise the resistance, by 58% to 59%.", "in_r²SCAN": {"guest's_neighbours_within_1.25_times_its_shortest_bonds_A": {"Ru": [2.65, 2.85, 2.85, 2.85, 2.85, 3.01, 3.01, 3.01, 3.01, 3.03, 3.03], "Ag": [2.7, 2.7]}, "widening_over_the_clean_boundary_A": 0.22, "grains'_slide_from_the_start_A": 0.0, "largest_change_in_a_distance_under_3.5_A_from_the_start_A": 0.15, "guest's_Bader_charge_e": -0.03}, "notes_on_the_results": {"doubts": ["In r²SCAN and PBEsol and LAK this cell or the clean one lacks the second, refined self-consistent run, so their difference is less sure.", "In the transmission's longer slab r²SCAN leaves a force of 0.11 eV/Å on a relaxed atom."]}}], "the_boundary": {"about": "In r²SCAN, for the clean boundary in the periodic bicrystal. A bond joins atoms within 3.24 Å. An atom is disturbed if its neighbours lie, as a root mean square, over a tenth of the shortest bond from their places in either grain.", "lattice_constants_A": [2.704, 2.704, 4.262], "energy_J_m2": 0.97, "excess_volume_A3_per_A2": 0.09, "repeat's_area_A2": 17.1, "the_boundary's_plane_is": "a mirror", "disturbed_atoms_per_nm2": 11.7, "net_bonds_missing_per_nm2": 0.0, "shortest_distances_A": {"bicrystal": {"Ru–Ru": 2.53}, "bulk": {"Ru–Ru": 2.64}}}, "structure_at_5.84_guests_per_nm2": {"guest's_place_among_the_atoms_between_counted_from_0": 12, "repeat_in_the_plane_A": [[2.7041, 0.0, 0.0], [0.0, 6.3328, 0.0]], "lower_crystal": {"fills_the_heights_below_A": 3.203, "vectors_A": [[-2.7041, 0.0, 0.0], [0.0, -6.3328, 0.0], [1.352, 1.732, 1.5762]], "atoms_A": [["Ru", 0.0, 4.459, 6.092], ["Ru", 1.352, 3.602, 8.194]]}, "atoms_between_A": [["Ru", 0.0, 4.74, 3.466], ["Ru", 1.352, 2.741, 4.513], ["Ru", 1.352, 0.158, 5.027], ["Ru", 0.0, 4.466, 6.088], ["Ru", 0.0, 1.865, 6.633], ["Ru", 1.352, 6.198, 7.666], ["Ru", 1.352, 3.614, 8.166], ["Ru", 0.0, 1.609, 9.257], ["Ru", 0.0, 5.358, 9.789], ["Ru", 1.351, 3.338, 10.768], ["Ru", 1.352, 0.774, 11.304], ["Ru", 0.0, 2.437, 12.805], ["Ag", 0.0, 5.091, 12.804], ["Ru", 1.352, 0.774, 14.305], ["Ru", 1.352, 3.339, 14.842], ["Ru", 0.0, 5.358, 15.82], ["Ru", 0.0, 1.609, 16.352], ["Ru", 1.352, 3.614, 17.443], ["Ru", 1.352, 6.199, 17.943], ["Ru", 0.0, 1.866, 18.976], ["Ru", 0.0, 4.467, 19.521], ["Ru", 1.352, 0.159, 20.582], ["Ru", 1.352, 2.742, 21.096], ["Ru", 0.0, 4.741, 22.143]], "upper_crystal": {"fills_the_heights_above_A": 22.407, "vectors_A": [[2.7041, 0.0, 0.0], [0.0, 6.3328, 0.0], [-1.352, -1.732, 1.5762]], "atoms_A": [["Ru", 1.352, 3.603, 17.415], ["Ru", 0.0, 4.46, 19.517]]}}, "run_times": ["r²SCAN relaxation between two leads, in our DFT code, 2 runs (42 atoms): 48 to 79 s each on 16 vCPUs (AMD EPYC).", "r²SCAN relaxation of a bicrystal and its third vector, in our DFT code (128 atoms): 96 s on 32 vCPUs (AMD EPYC).", "r²SCAN relaxation of a bicrystal and its third vector, in our DFT code (128 atoms): 11 s on one H200.", "r²SCAN relaxation between two leads, in our DFT code (168 atoms): 31 s on one H100.", "r²SCAN transmission in our DFT code, 2 runs (124 to 248 atoms): 73 to 385 s each on one H100.", "PBEsol transmission in our DFT code, 2 runs (124 to 248 atoms): 58 to 268 s each on one H100.", "LAK transmission in our DFT code, 2 runs (124 to 248 atoms): 82 to 358 s each on one H100.", "r²SCAN transmission in our DFT code, 2 runs (62 atoms): 333 to 1,016 s each on 16 vCPUs (AMD EPYC).", "PBEsol transmission in our DFT code, 2 runs (62 atoms): 295 to 639 s each on 16 vCPUs (AMD EPYC).", "LAK transmission in our DFT code, 2 runs (62 atoms): 379 to 790 s each on 16 vCPUs (AMD EPYC).", "r²SCAN relaxation of a bicrystal and its third vector, in our DFT code, 4 runs (32 to 64 atoms): 30 to 109 s each on 16 vCPUs (AMD EPYC, Intel Xeon).", "r²SCAN relaxation between two leads, in our DFT code (84 atoms): 83 s on 32 vCPUs (AMD EPYC)."]}